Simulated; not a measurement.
{"formula": "Ba3ZnTa2O9", "space_group": "P-3m1", "property": "elastic stiffness", "method": {"name": "r²SCAN, from the stresses under strains of about 1% with the atoms relaxed, at 0 K", "program": "dft", "known_error": "In our tests of r²SCAN on semiconductors and insulators without moments, the bulk modulus was typically 6% from the measured one (167 crystals), and the shear modulus 4%, mostly too high (57)."}, "notes": ["The constants are the independent ones, in Voigt's notation, with x along a and y in the plane of a and b.", "The first three moduli are a polycrystal's, as Hill's means of Reuss's and Voigt's bounds, and they give the sound speeds and the Debye temperature. The hydrostatic bulk modulus is a single crystal's, in the limit of zero pressure. The minimum conductivity is Cahill's estimate of what vibrations alone would carry in the same solid fully disordered, at high temperature, and isn't the crystal's.", "An elastically stable crystal can still have unstable vibrations.", "The values leave out spin–orbit coupling.", "The remaining notes are on the crystal's structure and ground state.", "In a wide-gap oxide of Ti, V, Nb, Ta, Mo or W, the gap in r²SCAN is typically 0 to 15% below the measured edge of absorption, by our tests.", "With spin–orbit coupling a gap in r²SCAN is usually too narrow, so it needn't be nearer the real one than the gap without."], "structure": {"cell": {"a": 5.784, "c": 7.115}, "sites": [["Ba", "1a", 0, 0, 0], ["Ba", "2d", "1/3", "2/3", 0.3384], ["Zn", "1b", 0, 0, 0.5], ["Ta", "2d", "1/3", "2/3", 0.8245], ["O", "3e", 0.5, 0, 0], ["O", "6i", 0.1724, 0.8276, 0.6765]], "relaxed_in": "r²SCAN", "starting_structure": "a calculated one from the Materials Project"}, "values": {"bulk_modulus_GPa": 152, "shear_modulus_GPa": 73.6, "young_modulus_GPa": 190, "poisson_ratio": 0.29, "elastically_stable": true, "elastic_constants_GPa": {"C11": 268, "C12": 101, "C13": 86.5, "C33": 287, "C44": 61.2, "C14": 21.2}, "density_g_per_cm3": 7.92, "hydrostatic_bulk_modulus_GPa": 152, "bulk_modulus_bounds_GPa": [152, 152], "shear_modulus_bounds_GPa": [69.4, 77.9], "universal_anisotropy_index": 0.61, "bulk_over_shear_modulus": 2.07, "young_moduli_along_x_y_z_GPa": [206, 206, 246], "linear_compressibilities_along_x_y_z_per_TPa": [2.2, 2.2, 2.16], "longitudinal_sound_speed_km_per_s": 5.62, "transverse_sound_speed_km_per_s": 3.05, "mean_sound_speed_km_per_s": 3.4, "debye_temperature_K": 423, "minimum_lattice_thermal_conductivity_W_per_m_K": 1.1}, "measured": ["Measured: Debye temperature 339 K (polycrystal, calorimetric, T^3 fit of the heat capacity).", "Measured: density 7.944 g/cm³ (perovskite, theoretical density from lattice constants).", "Measured: density 7.944 g/cm³ (hexagonal perovskite, ceramic, X-ray density).", "Measured: density 7.92 g/cm³ (1:2 ordered hexagonal perovskite, theoretical density from lattice parameters)."], "ground_state": {"method": "r²SCAN", "program": "dft", "energy_above_hull_meV_per_atom": 0, "magnetic_order": "none"}, "run_times": {"this_property": ["r²SCAN relaxation in a fixed cell for the elastic constants, 5 runs (15 atoms, 100 k-points): from 8 s (2 steps) to 20 s (5 steps) on 16 vCPUs (AMD EPYC), summing to 68 s."]}}